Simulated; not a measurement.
{"formula": "Cs4AuBrF2", "space_group": "I4/mmm", "property": "spin–orbit splittings at the band edges", "method": {"name": "r²SCAN with spin–orbit coupling", "program": "dft", "known_error": "In our tests on 11 semiconductors with no atom heavier than tellurium, r²SCAN's split-off energies were typically 5% under the measured ones (in Carrier and Wei, arXiv:cond-mat/0403409), while its gaps are usually too narrow, and its spin splittings have had only one test against measurement (Sakano et al., arXiv:1205.3005)."}, "notes": ["The bands, and so the gap, were made self-consistent with spin–orbit coupling, with no atom moved.", "The crystal has an inversion, which with time reversal keeps every level twofold, so no band's spins are split.", "Coordinates of k are in the reciprocal axes of the conventional cell.", "The remaining notes are on the crystal's structure and ground state.", "In our tests on compounds of Rh, Ir, Pd, Pt or Au with oxygen or a halogen, the gap in r²SCAN+rVV10 was typically 30 to 50% narrower than HSE06's, which may itself be too wide.", "With spin–orbit coupling a gap in r²SCAN+rVV10 is usually too narrow, so it needn't be nearer the real one than the gap without."], "structure": {"cell": {"a": 8.094, "c": 9.124}, "sites": [["Cs", "8f", 0.25, 0.25, 0.25], ["Au", "2a", 0, 0, 0], ["Br", "2b", 0, 0, 0.5], ["F", "4d", 0, 0.5, 0.25]], "relaxed_in": "r²SCAN+rVV10", "starting_structure": "a calculated one from the Alexandria database"}, "values": {"r²SCAN_gap_without_the_coupling_eV": 3.36, "r²SCAN_gap_with_the_coupling_eV": 3.03, "valence_top_at": "zone-boundary point k = (0, 0, 1)", "conduction_bottom_at": "zone-boundary point k = (0, 0, 1)", "valence_spin_splitting_meV": 0, "valence_spin_splitting_coefficient_α_eV_Å": 0, "conduction_split_off_energy_eV": 0.5, "conduction_spin_splitting_meV": 0, "conduction_spin_splitting_coefficient_α_eV_Å": 0}, "ground_state": {"method": "r²SCAN+rVV10", "program": "dft", "energy_above_hull_meV_per_atom": 111, "magnetic_order": "none"}, "notes_on_the_results": {"notes": ["Without the coupling, the conduction edge at the zone-boundary point k = (0, 0, 1) has three levels within 120 meV. With it, the second pair of levels there lies 468 meV higher than the first, and the third 556 meV higher. That fits one threefold level which the crystal field has split, with a split-off energy of 503 meV, though the levels' orbitals weren't examined.", "Without the coupling, the valence edge isn't a threefold level that lies clear of the other bands, so it gets no split-off energy."]}, "run_times": {"this_property": ["r²SCAN single point, 2 runs (8 atoms): 6 s (32 k-points) and 8 s (5×5×5 k-mesh) on 4 vCPUs (Intel Xeon).", "r²SCAN single point with band energies, 2 runs (8 atoms, 32 k-points): 6 s (bands at 3 k-points) and 12 s (bands at 39 k-points) on 4 vCPUs (Intel Xeon).", "r²SCAN+SOC single point with band energies (8 atoms, 32 k-points, with a search for the band edges over many further k-points): 9 s on 16 vCPUs (Intel Xeon).", "Together these used 4.5 vCPU-minutes."]}}